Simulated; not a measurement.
{"formula": "Sr2Pt4ZnSn3", "space_group": "P-4m2", "property": "relaxed structure and formation energy", "method": {"name": "r²SCAN", "program": "our DFT code", "known_error": "On alloys and other crystals with few anions or none in our tests, it missed measured formation enthalpies by 0.05 eV per atom and volumes by 1.5% on average. Its competing phases and elements may have used any of our builds. Put on one zero, their energies agreed within 0.13 meV per atom in nine of ten, but about one magnetic run in fifty ended in another state."}, "notes": ["A learned potential took the relaxation's first steps, and DFT finished it. No distortion of lower symmetry was looked for, except any that an order of spins or orbitals brings, so the crystal may be unstable against one.", "The values with spin–orbit coupling rest on a further run, with no atom moved. All the others leave it out. In our tests on six compounds, our DFT code and VASP differed by 0.01 eV per atom on average in the coupling's effect on the formation energy.", "The hull is built from a list of measured and predicted phases of these elements, in the same method. Most of those were relaxed by a learned potential and then loosely by DFT, which in a few left the potential's cell as it was.", "In our tests the cohesive energies of 22 transition metals missed by 0.4 eV per atom on average, and a compound carries its elements' errors in proportion.", "The states at the Fermi level are averaged over about 0.1 eV.", "A label such as Pt1 counts that element's sites, in the structure's order.", "The formation energy is relative to fcc Sr (ferromagnetic in r²SCAN, unlike the real metal; the moments lower that metal by about 8 meV per Sr atom), fcc Pt, hcp Zn and grey Sn.", "Our list of phases has no other structure of this formula, so none was compared.", "r²SCAN puts grey tin, the reference for Sn, about 0.1 eV per atom too far below white tin, the metal (against the real difference in Mehl et al., arXiv:2010.07168). So a metal's formation energy can be about 0.1 eV too high for each Sn atom, as our fit to measured intermetallics also finds, with a wide scatter. That changes its energy above the hull only where elemental Sn is a competing phase."], "structure": {"cell": {"a": 4.643, "c": 10.419}, "sites": [["Sr", "2g", 0, 0.5, 0.2498], ["Pt", "1a", 0, 0, 0], ["Pt", "1b", 0.5, 0.5, 0], ["Pt", "2g", 0, 0.5, 0.6207], ["Zn", "1c", 0.5, 0.5, 0.5], ["Sn", "1d", 0, 0, 0.5], ["Sn", "2g", 0, 0.5, 0.8733]], "relaxed_in": "r²SCAN", "before_relaxation": {"source": "a calculated one from the Alexandria database", "space_group": "P-4m2", "cell": {"a": 4.687, "c": 10.486}, "sites": [["Sr", "2g", 0, 0.5, 0.2493], ["Pt", "1a", 0, 0, 0], ["Pt", "1b", 0.5, 0.5, 0], ["Pt", "2g", 0, 0.5, 0.6211], ["Zn", "1c", 0.5, 0.5, 0.5], ["Sn", "1d", 0, 0, 0.5], ["Sn", "2g", 0, 0.5, 0.8737]]}}, "values": {"formation_energy_eV_per_atom": -0.823, "energy_above_hull_meV_per_atom": 20, "cohesive_energy_eV_per_atom": 4.58, "band_gap_eV": 0.0, "states_at_fermi_level_per_eV_per_atom": 0.48, "unenhanced_sommerfeld_coefficient_mJ_per_K2_per_mol_of_atoms": 1.13, "density_g_per_cm3": 10.18, "volume_Å3_per_atom": 22.46, "magnetic_order": "none", "formation_energy_with_spin_orbit_eV_per_atom": -0.79, "band_gap_with_spin_orbit_eV": 0.0, "states_at_fermi_level_with_spin_orbit_per_eV_per_atom": 0.48, "dimensions_of_bonding": 3, "is_polar": false, "nearest_neighbours_Å": {"Pt–Sn": 2.63, "Pt–Zn": 2.64, "Sr–Pt": 3.49}, "neighbours": {"Sr": "8 Pt (4 at 3.49 and 4 at 3.55 Å), 2 Zn at 3.49 Å and 6 Sn (2 at 3.49 and 4 at 3.52 Å) [1 more Sn at 3.92 Å]", "Pt1 and Pt2": "4 Sn at 2.67 Å, 4 Pt at 3.28 Å and 4 Sr at 3.49 Å", "Pt3": "3 Sn (1 at 2.63 and 2 at 2.64 Å), 2 Zn at 2.64 Å and 4 Sr at 3.55 Å", "Zn": "4 Pt at 2.64 Å, 4 Sn at 3.28 Å and 4 Sr at 3.49 Å", "Sn1": "4 Pt at 2.64 Å, 4 Zn at 3.28 Å and 4 Sr at 3.49 Å", "Sn2": "5 Pt (1 at 2.63 and 4 at 2.67 Å) and 4 Sr at 3.52 Å [1 more Sr at 3.92 Å]"}, "lowest_mixture_of_other_formulas": [{"formula": "Sr6Pt11Sn12", "space_group": "Ibam", "share_of_atoms": 0.694, "formation_energy_eV_per_atom": -0.857, "structure_is_from": "the Materials Project"}, {"formula": "SrPt3Zn2", "space_group": "P6/mmm", "share_of_atoms": 0.222, "formation_energy_eV_per_atom": -0.828, "structure_is_from": "Alexandria"}, {"formula": "SrPt2Zn4", "space_group": "P4_2/mnm", "share_of_atoms": 0.046, "formation_energy_eV_per_atom": -0.633, "structure_is_by_analogy": true}, {"formula": "SrPtSn", "space_group": "Pnma", "share_of_atoms": 0.039, "formation_energy_eV_per_atom": -0.934, "structure_is_from": "the Materials Project"}], "energy_above_that_mixture_meV_per_atom": 20}, "notes_on_the_results": {"notes": ["No lower state came from starting with parallel or opposed spins."]}, "run_times": {"relaxation_and_ground_state": ["The learned potential PET-MAD, first guess at the structure, which DFT may not use (10 atoms): 14 s on 4 vCPUs (AMD EPYC).", "Our DFT code, r²SCAN single point, 11 runs: from 14 s (10 atoms, 144 k-points, light settings) to 34 s (20 atoms, 72 k-points, spin-polarised, light settings) on 4 vCPUs (AMD EPYC), summing to 4.5 min.", "Our DFT code, r²SCAN single point (20 atoms, 72 k-points, spin-polarised, light settings): 16 s on 16 vCPUs (AMD EPYC).", "Our DFT code, r²SCAN relaxation, 2 runs (10 atoms): 11 s (192 k-points, 6 steps) and 15 s (384 k-points, 5 steps) on 16 vCPUs (AMD EPYC).", "Our DFT code, r²SCAN single point with band energies (10 atoms, 196 k-points, bands at 121 k-points): 17 s on 16 vCPUs (AMD EPYC).", "Our DFT code, r²SCAN single point with density of states (10 atoms, 147 k-points, 1,176-point k-mesh for the density of states): 16 s on 16 vCPUs (AMD EPYC).", "Our DFT code, r²SCAN+SOC single point with density of states (10 atoms, 147 k-points, 1,176-point k-mesh for the density of states): 53 s on 16 vCPUs (AMD EPYC).", "Together these used 53 vCPU-minutes."]}}